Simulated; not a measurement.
{"molecule": "W(vtms)(CO)4", "what": "The cross section and rate for the ionisation of tetracarbonyl(vinyltrimethylsilane)tungsten by electrons, with its polarisability, in the gas", "formula": "C9H12O4SiW", "ligands": {"vtms": "vinyltrimethylsilane", "CO": "carbonyl"}, "about": "Each species is calculated as one molecule in vacuum, in its lowest form found. Molecules are chosen to fill series, and some have never been made.", "note": "W(vtms)(CO)4 has 1 further W–H contact at a bonding distance (2.14 Å).", "series": ["The ions of M(vtms)(CO)4, in the gas", "The ions of W(CO)4L (L neutral), in the gas"], "method": {"structure": "The lowest form found of the neutral, a singlet, from starts that the learned potential OrbMol-v2 proposed. It was relaxed in ωB97X-D3(BJ), in PySCF.", "cross_section": "The binary-encounter-Bethe (BEB) model of Kim and Rudd (Phys. Rev. A 50, 3954), a formula with no fitted constant, on the binding and kinetic energies of Hartree–Fock orbitals from PySCF 2.15.1. Those are in def2-TZVP. The level with the largest share (99%) of the orbital that ωB97X-D3(BJ)'s ion lacks is moved to ωB97M-V's vertical ionisation energy, as is any that lies above that, and the others keep Hartree–Fock's energies, which are often too deep. The rates depend strongly on those levels, so they're rougher than the peak. It's the total over all the ions that a collision gives, but leaves out excitation followed by autoionisation. Orbitals of like energies are listed together. Atoms beyond Ne have that basis uncontracted, and SBKJC core potentials, after Huo and Kim (Chem. Phys. Lett. 319, 576). Ionisation from those cores is left out.", "on_G₀W₀'s_levels": "The same sum, on ωB97X-D3(BJ)'s orbitals in that basis, with their binding energies from PySCF's G₀W₀ (density-fitted, by analytic continuation), and with no level moved. Each estimates a band of the photoelectron spectrum, without spin–orbit coupling, though beyond about 20 eV a real band often breaks up into satellites. Levels that DFT puts deeper than 40 eV only keep DFT's energies, and are marked so. A level's make-up is Löwdin's, in the free atoms' orbitals.", "dipole_and_polarisability": "ωB97M-V without its VV10 term, in PySCF, with all electrons in x2c-TZVPPall and diffuse functions. The polarisability is the electronic part alone, from the dipole in small static fields."}, "checks_against_measurements": ["On 1 measured peak cross section of a transition metal's compound, BEB on Hartree–Fock's levels is off by 0.30 Å² (2.0%), but that is too few to judge. BEB on G₀W₀'s levels is off by 9.7%.", "The rates, and the cross sections away from the peak, aren't checked.", "On 23 measured first photoelectron bands of transition metals' compounds (mostly closed shells), G₀W₀ is off by a mean of 0.25 eV (2.6%) and at most 0.7 eV, which passes the limit of 5% that was set beforehand. Their deeper levels aren't checked.", "On 16 measured polarisabilities (of hydrides, halides, three metallocenes and OsO4), ωB97M-V is off by a mean of 0.31 Å³ (3.6%), which passes the limit of 6% that was set beforehand, as do its trends. It had no case like this one, so this counts as unchecked."], "vertical_ionisation_energy_eV": {"ωB97M-V": 7.29, "PBE0-D3(BJ)": 7.51, "r²SCAN-D4": 7.56, "B2GP-PLYP-D3(BJ)": 7.62}, "Hartree–Fock_orbitals_[binding_eV,kinetic_eV,electrons]": [[7.9, 40.8, 2, "moved to the ionisation energy"], [8.2, 40.4, 2], [8.4, 37.4, 2], [11.4, 32.0, 2], [12.5, 29.5, 4], [13.1, 28.3, 2], [15.0, 26.9, 4], [15.3, 29.2, 4], [15.6, 33.6, 2], [15.9, 46.0, 2], [16.1, 36.4, 2], [16.2, 31.9, 2], [16.5, 45.6, 4], [16.5, 52.6, 2], [17.0, 45.6, 8], [17.5, 48.6, 6], [17.7, 43.5, 2], [18.7, 22.8, 2], [18.9, 50.9, 2], [21.3, 67.8, 4], [21.6, 67.0, 2], [22.3, 36.2, 2], [22.4, 57.4, 2], [25.7, 32.6, 4], [27.0, 30.4, 2], [28.8, 36.0, 2], [40.1, 76.9, 4], [40.8, 77.3, 4], [52.7, 48.8, 6], [92.5, 36.3, 2], [307.3, 436.0, 18], [561.5, 794.4, 8]], "BEB_cross_section_Å²": {"8 eV": 0.166, "10 eV": 1.27, "12 eV": 2.46, "15 eV": 4.69, "20 eV": 10.4, "30 eV": 20.3, "50 eV": 29.0, "70 eV": 31.3, "100 eV": 31.0, "200 eV": 25.2, "500 eV": 15.1, "1000 eV": 9.24}, "its_peak": {"eV": 80, "Å²": 31.5}, "BEB_rate_coefficient_for_Maxwellian_electrons_m³_per_s": {"kT = 2 eV": {"value": 1.4e-15, "with_the_methods'_highest_and_lowest_ionisation_energies": [1.3e-15, 1.4e-15]}, "kT = 3 eV": {"value": 8.1e-15, "with_the_methods'_highest_and_lowest_ionisation_energies": [7.6e-15, 8.1e-15]}, "kT = 5 eV": {"value": 4.3e-14, "with_the_methods'_highest_and_lowest_ionisation_energies": [4.2e-14, 4.3e-14]}, "kT = 10 eV": {"value": 2.1e-13, "with_the_methods'_highest_and_lowest_ionisation_energies": [2.1e-13, 2.1e-13]}}, "on_G₀W₀'s_levels": {"G₀W₀_levels_[binding_eV,kinetic_eV,electrons,make-up]": [[7.3, 43.8, 2, "58% W 5d, 21% O 2p"], [7.6, 43.4, 2, "60% W 5d, 22% O 2p"], [8.0, 40.1, 2, "53% W 5d, 26% C 2p"], [10.5, 33.5, 2, "79% C 2p"], [11.4, 30.4, 4, "66% C 2p"], [12.0, 29.5, 2, "67% C 2p"], [13.8, 43.1, 2, "40% C 2p, 20% C 2s"], [13.9, 31.7, 6, "54% C 2p, 32% H 1s"], [13.9, 34.3, 2, "51% C 2p, 28% H 1s"], [14.4, 41.9, 2, "39% C 2p, 26% O 2p"], [14.5, 35.4, 4, "50% C 2p, 22% H 1s"], [14.6, 50.2, 4, "57% O 2p, 34% C 2p"], [14.9, 39.0, 2, "41% C 2p, 23% O 2p"], [15.0, 43.0, 2, "36% C 2p, 33% O 2p"], [15.1, 51.2, 2, "56% O 2p, 32% C 2p"], [15.2, 45.2, 2, "47% O 2p, 36% C 2p"], [15.4, 41.0, 2, "43% C 2p, 35% O 2p"], [15.6, 46.8, 8, "50% O 2p, 37% C 2p"], [16.1, 53.9, 2, "44% O 2p, 22% C 2p"], [16.7, 23.3, 2, "62% C 2p"], [17.8, 66.3, 2, "45% O 2p, 22% C 2s"], [18.3, 68.4, 4, "52% O 2p, 20% C 2s"], [18.8, 54.9, 2, "30% C 2s, 26% O 2p"], [19.4, 33.8, 2, "34% C 2s, 27% C 2p"], [22.5, 33.4, 4, "50% C 2s, 36% H 1s"], [23.3, 31.4, 2, "50% C 2s, 32% H 1s"], [24.3, 35.8, 2, "59% C 2s"], [33.6, 78.1, 4, "58% O 2s"], [34.2, 78.5, 4, "57% O 2s"], [47.6, 49.1, 6, "96% W 5p", "DFT's"], [83.1, 37.0, 2, "93% W 5s", "DFT's"], [281.1, 435.4, 18, "99% C 1s", "DFT's"], [524.8, 793.7, 8, "100% O 1s", "DFT's"]], "BEB_cross_section_Å²": {"8 eV": 0.22, "10 eV": 1.48, "12 eV": 2.93, "15 eV": 5.96, "20 eV": 13.8, "30 eV": 25.3, "50 eV": 34.6, "70 eV": 36.8, "100 eV": 36.0, "200 eV": 28.9, "500 eV": 17.2, "1000 eV": 10.5}, "its_peak": {"eV": 76, "Å²": 36.9}, "BEB_rate_coefficient_for_Maxwellian_electrons_m³_per_s": {"kT = 2 eV": 1.7e-15, "kT = 3 eV": 1e-14, "kT = 5 eV": 5.5e-14, "kT = 10 eV": 2.6e-13}, "agreement": "Its first level, at 7.33 eV, is within 1% of ωB97M-V's vertical ionisation energy without its spin–orbit shift. Its peak is 17% above that on Hartree–Fock's levels, and its rate at kT = 3 eV is 26% above theirs."}, "in_ωB97M-V": {"dipole_moment_D": 4.86, "mean_polarisability_Å³": 29.2}, "atoms_in_ωB97X-D3(BJ)_Å": "W 0.000 0.000 0.000; C -0.470 2.240 -0.536; C -1.251 1.872 0.570; Si -0.477 2.084 2.242; C 1.243 1.313 2.060; C -0.225 3.887 2.672; C -1.428 1.259 3.620; H -0.911 2.340 -1.533; H 0.448 2.820 -0.387; H -2.319 1.689 0.423; H 1.618 1.122 3.079; H 1.385 0.299 1.597; H 1.950 1.997 1.571; H 0.374 3.997 3.591; H -1.194 4.385 2.838; H 0.293 4.423 1.861; H -1.034 1.599 4.592; H -1.367 0.163 3.599; H -2.493 1.538 3.579; C -1.030 -0.594 -1.553; O -1.652 -0.917 -2.472; C -1.463 -0.899 1.116; O -2.308 -1.468 1.640; C 1.498 0.488 -1.322; O 2.298 0.714 -2.108; C 0.912 -1.796 0.138; O 1.421 -2.824 0.205", "run_times": ["ωB97X-D3(BJ) relaxations of a neutral species, with its vibrations, and its single points in four functionals and with spin–orbit coupling, and its ions at that structure, its Hartree–Fock orbitals and its dipole in small fields, in PySCF (27 atoms): 4,361 s on 16 vCPUs (Intel Xeon).", "ωB97X-D3(BJ) single points of a neutral and its cation, with the neutral's Hartree–Fock orbitals and G0W0 levels, in PySCF (27 atoms): 774 s on 32 vCPUs (AMD EPYC)."]}